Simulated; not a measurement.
{"formula": "MgCdSn2As4", "space_group": "I-4", "property": "point defect", "of": {"defect": "As vacancy"}, "method": {"name": "r²SCAN+rVV10 supercell at one k-point, searched from several starting structures in PBEsol, corrected for its size, and set against HSE06's band edges", "program": "VASP 6.6.1, with our DFT code for the band edges and the permittivity, and pydefect 0.10.1 for the correction", "known_error": "Seven anion vacancies' levels were 0.6 eV from measured ones on average; formation energies were 0.5 eV off for Schottky and Frenkel pairs, nearly all in halides, and a like calculation of neutral oxygen vacancies was 0.8 eV off."}, "notes": ["Charges from +3 to −1 were calculated, in a supercell of 48 atoms whose images lie 11.3 Å apart. There, at one mean-value k-point, away from Γ, VASP relaxed twelve defect structures with PBEsol, and then, with r²SCAN+rVV10, the best at each charge that the defect held. A relaxation stops, often at its first step in the second functional, once it is predicted to gain under 4 meV more in the first or 8 meV in the second, and that gain is counted. One that runs out of steps may have up to 50 meV left. The size correction (after Kumagai and Oba) uses a static permittivity of 13.8 to 14.3 by axis."], "caution": "Some of these results are doubtful; see the notes after them.", "structure": {"cell": {"a": 6.094, "c": 11.909}, "sites": [["Mg", "2a", 0, 0, 0], ["Cd", "2c", 0, 0.5, 0.25], ["Sn", "2b", 0, 0, 0.5], ["Sn", "2d", 0, 0.5, 0.75], ["As", "8g", 0.2469, 0.2521, 0.8765]], "relaxed_in": "r²SCAN+rVV10", "starting_structure": "a calculated one from the Open Quantum Materials Database"}, "values": {"host_band_gap_eV": 0.84, "stable_charges": [1, 0, -1], "further_charges_may_be_stable": true, "transition_levels": [{"charges": "+1/0", "above_valence_band_eV": null, "below_conduction_band_eV": null}, {"charges": "0/-1", "above_valence_band_eV": 0.57, "below_conduction_band_eV": 0.27}], "formation_energy_with_fermi_level_at_valence_band_top_eV": {"+1": null, "0": 1.72, "-1": 2.3}, "formation_energy_with_fermi_level_in_mid_gap_eV": 1.72, "growth_for_these_energies": {"favours_the_defect": "most", "chemical_potentials_from_elements_at_0_K_eV": {"As": -0.23}, "in_equilibrium_with": ["elemental Sn", "solid MgSnAs₂ from the Materials Project", "solid Mg₃As₂ from the Materials Project"]}, "opposite_growth": {"chemical_potentials_from_elements_at_0_K_eV": {"As": -0.03}, "in_equilibrium_with": ["solid MgSnAs₂ from the Materials Project", "solid MgAs₄ from the Materials Project", "solid SnAs₃ (structure by analogy)"], "adds_to_formation_energy_eV": 0.2}, "unpaired_electrons": {"+1": 0, "0": 1, "-1": 0}}, "ground_state": {"method": "r²SCAN+rVV10", "program": "our DFT code", "energy_above_hull_meV_per_atom": 0, "magnetic_order": "none"}, "notes_on_the_results": {"notes": ["Aligned by the mean electrostatic potential, HSE06's valence-band top lies 0.16 eV below r²SCAN+rVV10's, and its conduction-band bottom 0.15 eV above r²SCAN+rVV10's, whose gap is 0.53 eV with the supercell's settings. These values leave out spin–orbit coupling, which narrows the ground state's gap by 0.08 eV. Unless it is said below, a deep level stays put while those edges move, so its depth changes by that edge's shift.", "It isn't clear whether one of its orbitals shifts with a band edge from r²SCAN to HSE06, which leaves its donor level (between 0.50 and 0.83 eV below the conduction-band bottom) unsettled.", "At a charge of +1, its nearest Mg (at first 2.61 Å away) moves about 0.25 Å outwards, its 2 nearest Sn (at first 2.61 Å away) move about 0.3 Å inwards, and its nearest Cd (at first 2.65 Å away) moves about 0.4 Å outwards. At a charge of 0, with one unpaired electron and 61% of the atoms' spin on two Sn and two As, its nearest Mg (at first 2.61 Å away) moves about 0.1 Å outwards, its 2 nearest Sn (at first 2.61 Å away) move about 0.4 Å inwards, and its nearest Cd (at first 2.65 Å away) moves about 0.35 Å outwards. At a charge of −1, its nearest Mg (at first 2.61 Å away) moves about 0.45 Å inwards, its 2 nearest Sn (at first 2.61 Å away) move about 0.4 Å inwards, and its nearest Cd (at first 2.65 Å away) moves about 0.35 Å outwards.", "At a charge of +1 the defect can capture an electron from the conduction-band bottom, which frees 0.50 eV. Its luminescence isn't settled, since its level (+1/0) turns on whether one of its orbitals moves with a band edge, which is in doubt, so these numbers are only for information. The atoms then move, by 3.9 amu^½ Å in mass-weighted distance, and give 0.17 eV to phonons, so the emission peaks at 0.33 eV. Of that relaxation, 0.02 eV is the correction for the cell's size, mostly for the ions' polarisation beyond it. The motion and its forces are only those within the cell. By the forces that set off that motion, the phonons' mean energy is 17 meV, and so the Huang–Rhys factor is 10.0. That makes the band 0.13 eV wide at half its height in the cold, and 0.23 eV at 300 K. The two states' parabolas cross 0.16 eV up, which is the classical barrier to capture without light. Any error in HSE06's gap passes into these energies.", "These numbers aren't settled, and are only for information. With the Fermi level at the valence-band top, the formation energy came out at 1.39 eV at a charge of +1. Counted from the valence-band top, the runs put the level (+1/0) at 0.34 eV.", "The remaining notes are on the crystal's structure and ground state.", "At its size, the gap in r²SCAN+rVV10 is typically 20 to 40% too narrow, by our tests, and can be under half the real one."]}, "run_times": {"this_property": ["Our DFT code, r²SCAN single point, 2 runs (8 atoms): 11 s (4×4×4 k-mesh) and 19 s (200 k-points) on 4 vCPUs (AMD EPYC).", "Our DFT code, r²SCAN single point with band energies, 3 runs (8 atoms, 5×5×5 k-mesh): from 12 s (bands at 3 k-points) to 30 s (bands at 97 k-points) on 4 vCPUs (AMD EPYC), summing to 56 s.", "Our DFT code, HSE06 single point (8 atoms, 75 k-points): 43 s on 16 vCPUs (AMD EPYC).", "Our DFT code, r²SCAN DFPT Γ-point phonons, permittivity and Born charges with their ground state (8 atoms, 200 k-points, further k-points of its own for the field's response): 2.8 min on 16 vCPUs (AMD EPYC).", "pydefect, finite-size charge corrections, 12 runs: 2 to 3 s each on 4 vCPUs (AMD EPYC), summing to 29 s.", "Its runs, timed or not, include those on the perfect crystal, and any on an element, but not those behind its hull of competing phases."]}}